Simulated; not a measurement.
{"material": "amorphous Ga₃₆Sn₂₄In₂₀Zn₂₀ oxide", "nominal_atomic_percent": {"Ga": 14.29, "In": 7.94, "O": 60.32, "Sn": 9.52, "Zn": 7.94}, "how_its_cells_were_made": "The learned potential PET-MAD-S 1.6 cooled 6 melts of about 99 atoms (starting temperature 3100 to 4000 K) at 69 to 87 K/ps, with its pressure corrected to DFT's, to 45% of their starting temperature, and then to 300 K in a few ps. VASP, in r²SCAN+rVV10 without spin, then relaxed each glass's atoms and volume at 0 K. Springs kept the hot anions from pairing. So fast a quench leaves more disorder than a real glass has, and the composition may really crystallise or unmix.", "cell": "Number 6 of 6. One cell's values scatter about the glass's.", "atoms_in_the_cell": {"Ga": 14, "In": 8, "O": 60, "Sn": 10, "Zn": 7}, "structure": {"method": "A learned potential's quench, last relaxed in r²SCAN+rVV10 by our DFT code.", "cubic_cell_side_angstrom": 10.987, "positions_angstrom": {"Ga": [[3.35, 3.27, 3.54], [1.05, 1.42, 8.14], [8.55, 3.26, 4.96], [0.09, 0.15, 1.91], [5.82, 9.24, 2.71], [4.95, 2.47, 1.24], [3.23, 7.8, 2.59], [7.3, 0.45, 4.16], [0.36, 9.2, 6.88], [7.41, 0.34, 8.7], [0.45, 4.23, 9.71], [7.25, 7.95, 4.83], [3.39, 0.1, 1.75], [8.31, 3.66, 8.06]], "In": [[5.53, 3.21, 5.89], [2.88, 4.51, 7.1], [1.68, 9.85, 10.14], [9.41, 9.24, 10.81], [4.15, 1.56, 9.38], [7.7, 7.88, 8.0], [5.39, 4.71, 9.51], [9.62, 1.52, 10.29]], "O": [[1.81, 4.17, 3.39], [2.45, 0.51, 8.9], [3.54, 8.84, 10.04], [8.92, 3.71, 0.03], [0.37, 9.44, 5.08], [6.76, 2.18, 0.98], [3.3, 7.03, 4.22], [4.01, 6.22, 9.91], [7.51, 9.97, 7.44], [7.64, 4.83, 2.61], [6.04, 1.1, 5.48], [4.62, 3.49, 7.9], [7.48, 3.4, 6.44], [5.68, 5.06, 4.64], [0.18, 6.78, 3.28], [3.94, 9.53, 2.61], [9.34, 6.59, 1.33], [7.98, 10.82, 10.37], [8.95, 10.71, 4.52], [8.38, 7.66, 9.93], [9.74, 1.37, 1.36], [1.73, 10.85, 1.02], [1.48, 2.84, 7.04], [10.04, 8.01, 7.55], [3.93, 6.33, 7.12], [1.29, 5.45, 5.99], [6.45, 5.86, 0.31], [7.41, 4.99, 8.95], [5.77, 7.94, 8.93], [4.13, 9.32, 6.77], [6.58, 10.9, 2.58], [6.21, 9.0, 0.88], [4.58, 0.63, 0.36], [6.71, 7.2, 6.36], [8.35, 1.9, 8.67], [1.45, 4.4, 0.3], [9.46, 4.86, 5.07], [0.22, 0.13, 7.05], [0.74, 0.83, 3.46], [10.28, 9.43, 1.81], [7.77, 2.27, 3.67], [10.08, 2.31, 5.53], [10.27, 5.68, 9.88], [6.14, 7.5, 3.38], [1.67, 8.38, 7.96], [2.04, 7.42, 1.29], [10.0, 3.88, 2.68], [10.69, 10.7, 9.95], [8.82, 7.52, 4.12], [3.6, 3.27, 5.34], [6.43, 9.62, 4.79], [3.73, 1.71, 2.56], [0.36, 2.41, 9.55], [4.44, 6.72, 1.59], [4.43, 3.21, 10.59], [4.64, 4.0, 2.31], [5.62, 0.59, 8.29], [1.56, 5.39, 8.69], [10.03, 4.19, 7.85], [0.33, 8.16, 10.37]], "Sn": [[0.31, 6.98, 8.75], [5.26, 7.62, 10.86], [8.42, 5.71, 10.73], [5.8, 5.59, 2.67], [3.81, 7.97, 8.22], [8.4, 2.94, 1.83], [0.03, 3.99, 6.17], [9.4, 5.79, 3.22], [5.7, 10.41, 6.54], [10.69, 0.44, 5.06]], "Zn": [[0.71, 3.88, 1.9], [2.72, 5.83, 0.34], [4.81, 6.59, 5.45], [0.17, 7.38, 1.3], [1.7, 5.99, 4.19], [10.28, 8.68, 3.69], [6.53, 0.1, 0.66]]}}, "density": {"method": "The volume that VASP's r²SCAN+rVV10 gave after the learned potential's quench.", "known_error": "It was 4% from the measured density (root mean square) in 45 oxide glasses and dense films.", "g_per_cm3": 5.63}, "thermal_conductivity": {"method": "Calculated by the harmonic theory of Allen and Feldman, in r²SCAN+rVV10 without spin, by our plane-wave PAW DFT code. That relaxed the cell's atoms again at its volume, to 0.003 eV/Å, and found its force constants by perturbation theory, at 500 eV and Γ. They were interpolated to 4×4×4 wavevectors, with the long-ranged forces of the Born charges. A mode's diffusivity sums its couplings to the others by the heat flux, and we gave that sum's delta function a Gaussian's standard deviation of 1 meV, which is four spacings of the lower half of the modes. The modes have Bose–Einstein statistics, and the structure is frozen at every temperature. Anharmonicity, the long free paths of sound waves, any electrons' heat and a film's interfaces are left out.", "known_error": "It usually reads low, and it failed its check on films. For about 55 bulk oxide glasses at room temperature, it gave a median 0.8 of the measured value, and 0.65 to 1.1 for eight in ten. About a quarter of those were measured as diffusivities, which we multiplied by our own heat capacities. For 19 oxide and nitride films the median was 0.8 too, but that range was 0.5 to 1.6, and it predicted the changes between one laboratory's films no better than assuming none. In–Zn and In–Ga–Zn oxides read 0.45 to 0.75, and no oxide of Hf or Zr could be checked. Other temperatures are nearly unchecked, and the cold values can be much lower still, as Si₃N₄'s was at 100 K.", "at_300_k_w_per_m_k": 0.723, "along_x_y_and_z_at_300_k_w_per_m_k": [0.701, 0.745, 0.723], "by_temperature_w_per_m_k": {"100 K": 0.428, "150 K": 0.547, "200 K": 0.627, "250 K": 0.683, "300 K": 0.723, "400 K": 0.772, "500 K": 0.799, "600 K": 0.815}}, "dielectric_response": {"method": "Perturbation theory in r²SCAN+rVV10 by our DFT code, on a shifted 2×2×2 mesh, with the ions' part from the harmonic modes at Γ. One soft mode can dominate that part in a cell.", "known_error": "These weren't themselves checked against measurements. In 356 oxide cells both constants were a median 2% above those of a method in VASP, whose static constant erred by about 25% against measured oxides. That one was 1.6 to 1.8 times too high for five of nine films with much La or Zr, and only 0.4 to 0.6 of the four highest measured constants, those of Nb₂O₅, SrTa₂O₆, LaLuO₃ and a bismuth borate.", "electronic_dielectric_constant": 3.83, "static_dielectric_constant": 12.2, "mean_born_charges_e": {"Ga": 2.89, "In": 3.23, "O": -2.0, "Sn": 3.88, "Zn": 2.12}}, "run_times": ["r²SCAN+rVV10 relaxation, perturbation theory with a field and Allen–Feldman sums in our DFT code (99 atoms): 670 s on 16 vCPUs (AMD EPYC)."]}